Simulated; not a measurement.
{"material": "amorphous Ge₂₆Se₃₈Te₃₆", "nominal_atomic_percent": {"Ge": 26.0, "Se": 38.0, "Te": 36.0}, "how_its_cells_were_made": "A learned potential (a NEP) cooled 6 melts of about 100 atoms (starting temperature 1200 K) at 0.7 K/ps, under 0.3 GPa, and another, PET-MAD, annealed them. VASP, in r²SCAN+rVV10 without spin, then relaxed each glass's atoms and volume at 0 K. The melts were cooled under a load, which was chosen to bring six trial glasses near their measured densities. So fast a quench leaves more disorder than a real glass has, and the composition may really crystallise or unmix.", "cell": "Number 1 of 6. One cell's values scatter about the glass's.", "atoms_in_the_cell": {"Ge": 26, "Se": 38, "Te": 36}, "structure": {"method": "A learned potential's quench, last relaxed in r²SCAN+rVV10 by our DFT code.", "cubic_cell_side_angstrom": 14.94, "positions_angstrom": {"Ge": [[0.32, 4.51, 8.51], [3.68, 3.38, 7.89], [0.67, 8.84, 3.34], [13.63, 14.61, 10.97], [11.61, 5.53, 1.29], [14.78, 7.11, 0.27], [4.08, 11.94, 7.43], [7.31, 13.38, 3.22], [13.26, 14.92, 3.61], [2.73, 9.03, 13.76], [13.92, 11.01, 11.69], [0.13, 13.9, 7.51], [13.18, 6.42, 5.02], [14.09, 5.52, 12.06], [1.95, 13.05, 10.92], [8.24, 12.19, 5.92], [0.69, 12.25, 3.98], [10.59, 14.33, 2.13], [1.25, 8.55, 6.84], [5.03, 8.47, 0.85], [5.72, 2.28, 1.56], [10.66, 4.79, 12.75], [12.37, 3.04, 10.01], [4.94, 7.01, 6.93], [5.37, 9.98, 11.46], [11.35, 13.04, 13.19]], "Se": [[7.23, 9.1, 14.94], [11.98, 6.57, 11.89], [13.08, 12.5, 9.99], [12.51, 7.63, 0.63], [2.95, 12.46, 4.74], [0.36, 10.86, 2.11], [13.47, 8.68, 4.32], [3.77, 14.48, 7.85], [11.64, 3.73, 14.63], [3.42, 8.36, 8.14], [4.2, 13.32, 11.69], [1.3, 6.93, 2.11], [0.56, 14.43, 2.98], [3.98, 7.08, 14.06], [0.34, 9.0, 13.89], [1.59, 2.36, 7.46], [12.24, 1.04, 1.71], [12.82, 4.37, 8.11], [3.66, 5.12, 6.23], [2.52, 9.0, 4.78], [6.38, 13.59, 5.42], [8.59, 5.76, 13.42], [8.63, 0.43, 3.06], [12.29, 10.88, 13.42], [10.24, 3.18, 11.07], [14.22, 3.22, 11.47], [12.87, 14.85, 13.22], [11.8, 13.05, 3.74], [1.0, 0.29, 10.75], [8.72, 11.5, 3.67], [0.78, 12.11, 12.78], [0.24, 5.07, 14.13], [12.37, 0.77, 9.3], [5.84, 13.13, 1.46], [13.41, 1.29, 5.56], [10.0, 13.27, 7.13], [3.58, 10.39, 0.54], [3.03, 9.69, 11.49]], "Te": [[5.62, 1.7, 7.2], [14.03, 11.95, 5.96], [10.95, 2.24, 5.22], [7.1, 3.7, 13.1], [4.07, 4.2, 10.35], [0.56, 5.81, 6.09], [9.45, 0.82, 7.12], [7.95, 2.06, 0.23], [10.78, 6.69, 6.07], [6.91, 0.95, 10.03], [7.5, 10.12, 7.36], [8.81, 10.32, 11.13], [12.98, 4.47, 3.22], [6.63, 11.11, 13.53], [4.4, 1.57, 11.1], [6.4, 7.73, 4.83], [6.95, 6.29, 8.52], [9.8, 13.18, 11.03], [2.22, 14.81, 5.8], [5.61, 3.54, 3.9], [4.0, 3.74, 0.31], [6.85, 7.94, 11.03], [8.39, 4.14, 4.56], [9.97, 7.99, 3.81], [0.69, 6.97, 10.51], [5.65, 12.12, 9.89], [9.57, 13.02, 0.13], [1.61, 11.77, 8.64], [9.14, 6.18, 1.88], [2.78, 2.99, 2.71], [9.9, 9.69, 8.63], [5.22, 6.49, 2.66], [13.97, 9.02, 9.94], [7.69, 3.76, 7.23], [8.0, 14.76, 12.48], [4.26, 0.19, 2.25]]}}, "density": {"method": "The volume that VASP's r²SCAN+rVV10 gave after the learned potential's quench.", "known_error": "It was about 4% under the measured density in 32 chalcogenide glasses and films.", "g_per_cm3": 4.72}, "thermal_conductivity": {"method": "Calculated by the harmonic theory of Allen and Feldman, in r²SCAN+rVV10 without spin, by our plane-wave PAW DFT code. That relaxed the cell's atoms again at its volume, to 0.003 eV/Å, and found its force constants by perturbation theory, at 300 eV and Γ. They were interpolated to 4×4×4 wavevectors, with the long-ranged forces of the Born charges. A mode's diffusivity sums its couplings to the others by the heat flux, and we gave that sum's delta function a Gaussian's standard deviation of 0.34 meV, which is four spacings of the lower half of the modes. The modes have Bose–Einstein statistics, and the structure is frozen at every temperature. Anharmonicity, the long free paths of sound waves, any electrons' heat and a film's interfaces are left out.", "known_error": "It usually reads low, and it failed its check on changes. For about 35 chalcogenide glasses and films at room temperature, it gave a median of about 0.75 of the measured value, and 0.6 to 1.15 for eight in ten. Most bulk selenides read about 0.7, as did Ge₂Sb₂Te₅, the best-measured film, while one laboratory's films and two Te-rich glasses mostly read high. It followed the changes among bulk Ge–Ga–Se glasses, but among like tellurides it did worse than assuming none. Other temperatures are unchecked, and many such glasses soften or crystallise below 600 K.", "at_300_k_w_per_m_k": 0.128, "along_x_y_and_z_at_300_k_w_per_m_k": [0.124, 0.13, 0.13], "by_temperature_w_per_m_k": {"100 K": 0.117, "150 K": 0.123, "200 K": 0.126, "250 K": 0.127, "300 K": 0.128, "400 K": 0.128, "500 K": 0.129, "600 K": 0.129}}, "dielectric_response": {"method": "Perturbation theory in r²SCAN+rVV10 by our DFT code, on one shifted k-point, with the ions' part from the harmonic modes at Γ. One soft mode can dominate that part in a cell.", "known_error": "These weren't checked against measurements, and defect levels in a quenched cell's gap can inflate them. In 99 chalcogenide cells the electronic constant was a median 6% above that of a method in VASP, and the static one 9%. In this cell, the program warned that the k-points may be too few for this response.", "electronic_dielectric_constant": 9.83, "static_dielectric_constant": 20.3, "mean_born_charges_e": {"Ge": 2.39, "Se": -1.59, "Te": -0.04}}, "run_times": ["r²SCAN+rVV10 relaxation, perturbation theory with a field and Allen–Feldman sums in our DFT code (100 atoms): 2,825 s on 16 vCPUs (AMD EPYC)."]}